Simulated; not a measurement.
{"formula": "MgMnB14", "space_group": "Imma", "property": "relaxed structure and formation energy", "method": {"name": "r²SCAN", "program": "dft", "known_error": "On alloys and other crystals with few anions or none in our tests, it missed measured formation enthalpies by 0.05 eV per atom and volumes by 1.5% on average. Its competing phases and elements may have used any of our builds. Put on one zero, their energies agreed within 0.13 meV per atom in nine of ten, but about one magnetic run in fifty ended in another state."}, "notes": ["A learned potential took the relaxation's first steps, and DFT finished it. No distortion of lower symmetry was looked for, except any that an order of spins or orbitals brings, so the crystal may be unstable against one.", "The hull is built from a list of measured and predicted phases of these elements, in the same method. Most of those were relaxed by a learned potential and then loosely by DFT, which in a few left the potential's cell as it was.", "In our tests the cohesive energies of 22 transition metals missed by 0.4 eV per atom on average, and a compound carries its elements' errors in proportion.", "A label such as B1 counts that element's sites, in the structure's order.", "Our list of phases has no other structure of this formula, so none was compared.", "r²SCAN can choose the wrong magnetic order, or give one to a crystal that really has none."], "caution": "Some of these results are doubtful; see the notes after them.", "values": {"formation_energy_eV_per_atom": -0.123, "energy_above_hull_meV_per_atom": 32, "cohesive_energy_eV_per_atom": 5.85, "band_gap_eV": 0.08, "gap_is_direct": true, "least_direct_gap_eV": 0.08, "density_g_per_cm3": 3.06, "volume_Å3_per_atom": 7.83, "magnetic_order": "antiferromagnetic", "kind_of_order_is_decided_in_this_method": true, "net_moment_μB_per_formula_unit": 0.0, "dimensions_of_bonding": 3, "is_polar": false, "nearest_neighbours_Å": {"B–B": 1.74, "Mn–B": 2.15, "Mg–B": 2.36}, "neighbours": {"Mg": "16 B (2 at 2.36 and 14 at 2.69 to 2.86 Å, the nearest two 58° apart) [4 more B at 3.21 Å]", "Mn": "12 B (4 at 2.15, 4 at 2.36 and 4 at 2.44 Å) and 2 Mn at 2.96 Å [4 more B at 2.83 Å]", "B1": "6 B (1 at 1.79, 4 at 1.80 and 1 at 1.85 Å) and 2 Mn at 2.36 Å", "B2": "3 B (2 at 1.74 and 1 at 1.79 Å), 2 Mn at 2.15 Å and 1 Mg at 2.36 Å", "B3": "6 B at 1.74 to 1.85 Å and 1 Mg at 2.86 Å", "B4": "6 B at 1.78 to 1.86 Å and 2 Mg at 2.69 and 2.81 Å", "B5": "6 B at 1.74 to 1.85 Å, 1 Mn at 2.44 Å and 1 Mg at 2.76 Å"}, "shortest_distances_of_other_pairs_Å": {"Mg–Mn": 3.47, "Mg–Mg": 3.48}, "lowest_mixture_of_other_formulas": [{"formula": "Mg2B25", "space_group": "P-4n2", "share_of_atoms": 0.46, "formation_energy_eV_per_atom": -0.1, "structure_is_by_analogy": true}, {"formula": "MnB4", "space_group": "Pnnm", "share_of_atoms": 0.312, "formation_energy_eV_per_atom": -0.236, "structure_is_from": "the Materials Project"}, {"formula": "MgB7", "space_group": "Imma", "share_of_atoms": 0.227, "formation_energy_eV_per_atom": -0.16, "structure_is_from": "the Materials Project"}], "energy_above_that_mixture_meV_per_atom": 32}, "structure": {"cell": {"a": 5.924, "b": 10.414, "c": 8.118}, "sites": [["Mg", "4e", 0, 0.25, 0.637], ["Mn", "4c", 0.25, 0.25, 0.25], ["B", "8h", 0, 0.0833, 0.1745], ["B", "8h", 0, 0.1408, 0.3818], ["B", "8h", 0, 0.1665, 0.973], ["B", "16j", 0.1571, 0.0642, 0.8369], ["B", "16j", 0.2469, 0.0789, 0.0454]], "relaxed_in": "r²SCAN", "before_relaxation": {"source": "a calculated one from the Alexandria database", "space_group": "Imma", "cell": {"a": 5.894, "b": 10.291, "c": 8.147}, "sites": [["Mg", "4e", 0, 0.25, 0.6567], ["Mn", "4c", 0.25, 0.25, 0.25], ["B", "8h", 0, 0.0912, 0.172], ["B", "8h", 0, 0.1528, 0.3929], ["B", "8h", 0, 0.1666, 0.9656], ["B", "16j", 0.1575, 0.0601, 0.8352], ["B", "16j", 0.2474, 0.0811, 0.0439]]}}, "notes_on_the_results": {"notes": ["The formation energy is relative to hcp Mg, antiferromagnetic δ-Mn (lower in r²SCAN than its usual form) and α-rhombohedral B.", "The band gap is direct, at the zone-boundary point k = (0.5, 0, 0.5). Here k is in the reciprocal axes of the conventional cell.", "Calculated moments can open a gap as narrow as this crystal's in one that is really a metal, as r²SCAN's do in TaSe₂, though a real gap may also be wider."]}, "run_times": {"relaxation_and_ground_state": ["The learned potential PET-OMat, first guess at the structure, which DFT may not use (32 atoms): 11 s on 4 vCPUs (AMD EPYC).", "r²SCAN single point (32 atoms, 45 k-points, spin-polarised): 16 s on 4 vCPUs (AMD EPYC).", "r²SCAN single point, 10 runs (spin-polarised): from 8 s (32 atoms, 192 k-points, light settings) to 25 s (64 atoms, 96 k-points, light settings) on 16 vCPUs (AMD EPYC), summing to 2.5 min.", "r²SCAN relaxation, 2 runs (32 atoms, spin-polarised): 21 s (192 k-points, 8 steps) and 21 s (75 k-points, 7 steps) on 16 vCPUs (AMD EPYC).", "r²SCAN single point with band energies, 3 runs (32 atoms, 160 k-points, spin-polarised): from 11 s (bands at 20 k-points) to 30 s (bands at 172 k-points) on 16 vCPUs (AMD EPYC), summing to 57 s.", "Together these used 68 vCPU-minutes."]}}